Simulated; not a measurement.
{"formula": "YRu4Sb12", "space_group": "Im-3", "property": "orbital make-up of the electronic states", "method": {"name": "r²SCAN, with Löwdin's projections of the states", "program": "our DFT code", "known_error": "In our tests on 61 crystals, our DFT code and VASP agreed within 0.05 eV on a centre and 1 point on a share nine times in ten, but another choice of orbitals often changes a share by 10 to 60% of itself, and typically moves a centre by 0.1 eV, or by 0.3 for an early metal's d and 0.7 for a metal's p."}, "notes": ["Our DFT code projects the states on free atoms' orbitals, made orthogonal by Löwdin's method, and our own script averages over energy, so counts and shares are approximate.", "A shell's centre is the mean energy of the middle 80% of its filled states, over all its element's atoms, and its marks are the means around their 10% and 90% points. Its count includes its share of the bonds, so a formally empty shell has one too.", "Energies are from the Fermi level, and states are counted down to −12 eV, or −17 for Y 4d, Sb 5s and Sb 5p. A shell may have gaps between its marks, so its centre is a mean and needn't be a level. Weight in a distant band can pull a mark far out, and the centre too.", "Densities of states are of both spins, and are converged to about 5%, except beside narrow peaks and in dips. Those at the Fermi level are averaged over about 0.1 eV, so beside a steep edge they take in its tail.", "The rest of the states lies in shells that aren't named, such as most elements' outer s, or in no orbital, as between the atoms. Most metals' empty p shells aren't projected on, so their neighbours' counts and shares take in part of that weight.", "The d shell of Y is wide enough to take in part of the neighbours' states, so its weight in the filled states and at the Fermi level can be too high.", "These states are calculated without spin–orbit coupling, which would split Sb 5p."], "values": {"filled_shells": {"Y 4d": {"electrons_per_atom": 1.9, "centre_eV": -2.54, "lower_mark_eV": null, "upper_mark_eV": -0.5}, "Ru 4d": {"electrons_per_atom": 7.6, "centre_eV": -1.89, "lower_mark_eV": -4.4, "upper_mark_eV": -0.5}, "Sb 5s": {"electrons_per_atom": 1.6, "centre_eV": -9.05, "lower_mark_eV": -11.2, "upper_mark_eV": -4.7}, "Sb 5p": {"electrons_per_atom": 3.2, "centre_eV": -2.79, "lower_mark_eV": -6.5, "upper_mark_eV": -0.5}}, "states_at_the_fermi_level_per_eV_per_atom": 0.56, "mean_states_per_eV_per_atom_in_ranges_from_the_fermi_level": {"−1.5 to 0 eV": 1.05, "−0.3 to 0 eV": 0.84, "0 to 0.3 eV": 0.19, "0 to 1.5 eV": 0.22}, "shares_at_the_fermi_level_percent": {"Sb 5p": 63, "Ru 4d": 28, "Y 4d": 2, "Sb 5s": 2, "the rest": 5}, "states_at_the_fermi_level_per_eV_per_atom_of_its_element": {"Y 4d": 0.21, "Ru 4d": 0.67, "Sb 5s": 0.013, "Sb 5p": 0.5}}, "structure": {"cell": {"a": 9.321}, "sites": [["Y", "2a", 0, 0, 0], ["Ru", "8c", 0.25, 0.25, 0.25], ["Sb", "24g", 0, 0.1569, 0.3395]], "relaxed_in": "r²SCAN", "starting_structure": "a calculated one from the Alexandria database"}, "ground_state": {"method": "r²SCAN", "program": "our DFT code", "energy_above_hull_meV_per_atom": 38, "magnetic_order": "none"}, "notes_on_the_results": {"notes": ["Part of Y 4d lies far down, among the s bands, which pull its lower mark down to −8.2 eV, so that isn't given as a value.", "Within 1.5 eV of the Fermi level the density of states, per eV and atom and averaged over about 0.1 eV, is highest (1.38) at −1.15 eV. Within 1.5 eV of the Fermi level it is lowest (0.004) at +0.65 eV."]}, "run_times": {"this_property": ["Our DFT code, r²SCAN single point with density of states (17 atoms, 6×6×6 k-mesh, 10×10×10 k-mesh for the density of states): 28 s on 16 vCPUs (AMD EPYC)."]}}